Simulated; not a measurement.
{"formula": "CsCrP2Se3S4", "space_group": "C2", "property": "effective masses", "method": {"name": "r²SCAN+rVV10 without spin–orbit coupling or phonons, as the bare bands' conductivity masses, averaged over each edge's carriers at 300 K", "program": "The DFT code and BoltzTraP2 26.3.1"}, "notes": ["A carrier's mass is the harmonic mean over directions.", "The distance to the next band is the least at one k-point, among the states within 0.1 eV of the edge.", "The moments are held in their order, which a real crystal may have lost at 300 K. Another order, even of nearly the same energy, can halve or double a heavy mass.", "Values are capped at 50 mₑ. A heavier mass is only rough, and the interpolation's noise can make it far too light.", "The remaining notes are on the crystal's structure and ground state.", "Without a U, the gap in r²SCAN+rVV10 of a compound with moments on an open d shell can be several times too narrow.", "r²SCAN+rVV10 can choose the wrong magnetic order, or give one to a crystal that really has none."], "caution": "Some of these results are doubtful; see the notes after them.", "values": {"electron_mass_mₑ": 4.5, "electron_masses_by_direction_mₑ": {"along b": 2.2, "at 3° from a": 6.7, "at 3° from the normal to the ab plane": 17}, "electron_density_of_states_mass_mₑ": 7.3, "effective_density_of_conduction_states_at_300_K_per_cm3": 4.9e+20, "distance_to_the_next_conduction_band_of_its_spin_eV": 0.0, "hole_mass_mₑ": 2.0, "hole_masses_by_direction_mₑ": {"along [101]": 0.74, "at 15° from [10−1]": 9.5, "along b": "over 50"}, "hole_density_of_states_mass_mₑ": 3.8, "effective_density_of_valence_states_at_300_K_per_cm3": 1.8e+20, "distance_to_the_next_valence_band_of_its_spin_eV": 0.14}, "structure": {"cell": {"a": 8.902, "b": 9.66, "c": 6.872, "beta": 96.84}, "sites": [["Cs", "2a", 0, 0, 0], ["Cr", "2b", 0, 0.6115, 0.5], ["P", "4c", 0.2038, 0.2668, 0.5774], ["Se", "2b", 0, 0.1231, 0.5], ["Se", "4c", 0.1535, 0.6381, 0.2134], ["S", "4c", 0.1432, 0.4418, 0.7074], ["S", "4c", 0.1764, 0.783, 0.6541]], "relaxed_in": "r²SCAN+rVV10", "starting_structure": "a calculated one from the Open Quantum Materials Database"}, "ground_state": {"method": "r²SCAN+rVV10", "program": "dft", "energy_above_hull_meV_per_atom": 1, "magnetic_order": "antiferromagnetic"}, "notes_on_the_results": {"notes": ["Holes: 0.74 mₑ along [101], 9.46 at 15° from [10−1] and 81 along b, with a harmonic mean of 2.04. Their density-of-states mass, with all bands and valleys, is 3.77 mₑ. At the edge's own wavevector, the next band of its spin lies 0.36 eV lower. Among the states within 0.1 eV of the edge, that vertical distance falls to about 0.14 eV.", "The magnetic cell is twice as large as the crystal's primitive cell. That folds the bands, so the next band can be the same one, brought from another wavevector."], "on_the_method": {"known_error": "We have no test on magnets or on bands as narrow as its electrons', whose masses depend strongly on the functional, and whose real carriers often hop as small polarons."}}, "run_times": {"this_property": ["r²SCAN+rVV10 single point with band energies, 5 runs (22 atoms, 72 k-points, spin-polarised): from 72 s (bands at 32 k-points) to 3.6 min (bands at 259 k-points) on 16 vCPUs, summing to 13 min.", "BoltzTraP2, band interpolation and Boltzmann transport (22 atoms, 16 bands, 477 irreducible k-points): 7 s on 4 vCPUs (AMD EPYC).", "Together these used 3.4 vCPU-hours."]}}